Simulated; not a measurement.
{"fragment": "HCOOH", "formula": "CH2O2", "covered_by": "C2H5*, 8 in the cell, or 5.9 a nm²", "face": "Ru(10-15)", "about": "Part of a network of reactions for the thermal atomic layer deposition of Ru on itself. The slab was cut from the crystal at rev-vdW-DF2's lattice (a = 2.711, c = 4.276 Å), and is 7.2 Å thick, with its lowest 50% of atoms held. It has narrow (0001) terraces, between steps of both close-packed sorts. In rev-vdW-DF2's tests of this slab with Cl, CO and an adatom, a finer k-mesh than the energies' moved an energy of adsorption by up to 0.01 eV (0.6%), a wider cell (where the site was the same) by 0.01 eV (0.6%), and more held layers by 0.13 eV (7.0%), where the percentages are of those energies' mean size.", "method": "Plane-wave PAW DFT in our DFT code. rev-vdW-DF2 made the structures and vibrations, from starts that learned potentials proposed, and r²SCAN+rVV10, optB88-vdW and RPBE are single points on those structures. optB88-vdW is close kin to rev-vdW-DF2, so their agreement shows little. RPBE has no dispersion, so it binds large fragments too weakly, to the slab and to each other. A star marks what is adsorbed. Energies are electronic, with no zero-point energy unless they say so. PET-MAD ran with D3 dispersion. The slab is Ru80, with its lowest 40 atoms held, in a cell of 1.35 nm² by 25 Å, with a dipole correction. Its k-mesh is 2×2 shifted for structures and 3×3 for energies, which are extrapolated from a Gaussian smearing of 0.2 eV. Each energy had a search for lower electronic states. rev-vdW-DF2's also tested for a magnet, and the other methods have spin only where it found one. In a bond or a structure the slab's atoms are marked (s) and the layer's (l), and z is from the slab's highest atom under the layer alone. Atoms count as bonded within 1.22 times the sum of their covalent radii plus 0.1 Å, and hollows of different stacking aren't told apart. Wavenumbers are with the slab held still, so by the reduced mass the stretch of a bond to one of its atoms is too low, by up to about half where that atom is much the lighter. The layer is held still too, so the stretch of a heavy atom's bond to one of its light atoms can be several times too low. The layer's copies are spectators, and whatever the equation names is added to them. Every structure has that same count, which stay whole on the slab but are arranged anew, and its energy is taken against the layer alone, as its own search arranged it, which needn't be the lowest way. What is added can squeeze the spectators into the rest of a small cell, which can cost more than on a wide face at this coverage. Only a metal atom that is added, bare or in a complex, may bond to spectators, and not if one of its ligands is their like. Any other bond to one counts as another species, and so as another step. Whether such a layer would form, or last at a process's temperature, isn't tested here.", "the_layer_alone_in_rev-vdW-DF2": {"copies_by_their_bonds": {"C to 2 Ru; H to 1 Ru": 3, "C to 1 Ru": 2, "C to 3 Ru; H to 1 Ru (×2)": 1, "C to 2 Ru": 1, "C to 3 Ru": 1}}, "known_errors": ["Against 9 binding energies of H, O and small molecules on Ru, Rh and Ir, derived from measurements, the mean absolute error was 0.33 eV (29% of the mean size) in rev-vdW-DF2, 0.49 (43%) in r²SCAN+rVV10, 0.33 (29%) in optB88-vdW and 0.29 (25%) in RPBE. In rev-vdW-DF2, all of them were too strong. RPBE's error is mostly that of NH₃ and two alkanes, which it binds too weakly or not at all. In rev-vdW-DF2, 7 differences between them of over 0.2 eV (0.61 on average) were 25% off, and 100% had the right sign. So rev-vdW-DF2 missed our pass mark (0.2 eV and 25%, with differences under 50% off and 85% right in sign). Trends between faces are barely tested. No measured case had a halogen, a precursor or a large ligand, or was on Mo or a compound.", "That check is of clean faces. Among spectators only two values were checked, water's binding among O on Ru and CO's barrier to burning among O on Rh (with 0.44 of a layer, against the measured 0.5), and the mean absolute error was 0.18 eV (20% of the mean size) in rev-vdW-DF2, 0.33 (37%) in r²SCAN+rVV10, 0.18 (21%) in optB88-vdW and 0.27 (30%) in RPBE. These are too few for a pass.", "A lower arrangement may exist. A fragment that is no step's reactant has seldom had such a start.", "Of 161 random states and tops on covered faces, a search twice as long from another seed found one lower by over 0.1 eV for 29 (18%), by 1.12 eV at most, and only a higher one for 25. It found one for 1 of the 2 that had none.", "In 14 random cases with no spin in the narrower cells, VASP's r²SCAN+rVV10 gave the saddles' heights over their two ends within 0.008 eV of this program's on average (1.0% of their mean size), and 0.04 eV at worst."], "search": "The learned potential PET-MAD relaxed 64 starts, and then 32 changes to the lowest. Some were set aside, as it broke up (2 starts); a spectator rose out of contact with the slab (1 start). Another learned potential relaxed the lowest again. DFT relaxed 5 of the proposed structures.", "reaction": "HCOOH(g) → HCOOH*", "its_energy_eV": {"covered": {"rev-vdW-DF2": -0.48, "r²SCAN+rVV10": -0.68, "optB88-vdW": -0.48, "RPBE": 0.87, "range": "1.55 eV, 247% of their mean size (0.20 eV without RPBE)", "signs": "differ, but only by RPBE's"}, "clean": {"rev-vdW-DF2": -1.31, "r²SCAN+rVV10": -1.6, "optB88-vdW": -1.29, "RPBE": -0.52}}, "rise_from_the_clean_face_eV": {"rev-vdW-DF2": 0.83, "r²SCAN+rVV10": 0.91, "optB88-vdW": 0.81, "RPBE": 1.4, "range": "0.59 eV, 60% of their mean size (0.10 eV without RPBE)", "signs": "agree"}, "in_rev-vdW-DF2": {"bonded": "O to 1 Ru", "bonded_on_the_clean_face": "O to 1 Ru (×2); C to 1 Ru", "bonds_to_the_slab_Å": {"O1–Ru(s)": [2.15]}, "own_bonds_Å": {"O1–C2": 1.24, "C2–H3": 1.1, "C2–O4": 1.31, "O4–H5": 1.03}, "bader_charge_e": -0.1, "bader_charges_e": {"O1": -1.13, "C2": 1.54, "H3": 0.09, "O4": -1.12, "H5": 0.52}, "work_function_eV": {"the_layer_alone": 3.86, "with_it": 3.57}, "wavenumbers_cm-1": "75 89 123 158 270 281 667 693 938 1153 1278 1340 1591 2674 3009", "to_the_nearest_spectators_Å": ["O4–H(l) 2.48", "O4–H(l) 2.63", "C2–H(l) 2.67"], "structure_Å": "O1 0.00 0.00 1.87; C2 -0.93 -0.51 2.51; H3 -0.93 -0.49 3.61; O4 -1.97 -1.11 2.00; H5 -1.89 -1.11 0.97; Ru(s) -0.05 0.07 -0.29; H(l) -4.12 -1.74 0.94; H(l) -2.74 -3.62 1.85; H(l) -2.17 1.54 1.33"}, "doubts": ["Some of these results are doubtful; see the notes after them."], "notes_on_the_results": {"doubts": ["In rev-vdW-DF2 1 of 5 starts of HCOOH* on the clean face didn't stay as they were. The lowest of those became COOH* + H*, 0.36 eV below the given state, which may be short-lived."]}, "run_times": ["a search for a fragment's layers with the learned potential PET-MAD (178 atoms): 8,970 s on 16 vCPUs (AMD EPYC).", "anneals by molecular dynamics, and relaxations with a learned potential, and not DFT (136 atoms): 132 s on one shared H100.", "relaxations with a learned potential, and not DFT, 2 runs (136 to 141 atoms): 2 to 3 s each on one shared H100.", "rev-vdW-DF2 relaxation of a slab in our DFT code, 10 runs (136 to 141 atoms): 206 to 556 s each on 16 vCPUs (AMD EPYC, Intel Xeon).", "rev-vdW-DF2 single point on a slab in our DFT code, with a search for lower electronic states, 3 runs (136 to 141 atoms): 41 to 1,591 s each on 16 vCPUs (AMD EPYC, Intel Xeon).", "a search for a fragment's poses with the learned potential PET-MAD (85 atoms): 499 s on 16 vCPUs (AMD EPYC).", "a search for a fragment's poses among spectators with the learned potential PET-MAD (141 atoms): 878 s on 16 vCPUs (AMD EPYC).", "r²SCAN+rVV10 single point on a slab in our DFT code, with a search for lower electronic states, 2 runs (136 to 141 atoms): 219 to 519 s each on 16 vCPUs (AMD EPYC, Intel Xeon).", "optB88-vdW single point on a slab in our DFT code, with a search for lower electronic states, 2 runs (136 to 141 atoms): 66 to 166 s each on 16 vCPUs (AMD EPYC, Intel Xeon).", "RPBE single point on a slab in our DFT code, with a search for lower electronic states, 2 runs (136 to 141 atoms): 65 to 96 s each on 16 vCPUs (AMD EPYC).", "rev-vdW-DF2 force constants of an adsorbate by finite differences in our DFT code (141 atoms): 1,323 s on 16 vCPUs (Intel Xeon)."]}